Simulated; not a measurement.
{"formula": "NbCoIr2", "space_group": "Amm2", "property": "magnetic moments under pressure", "method": {"name": "r²SCAN, from cells of slightly less and more volume with the shape and atoms relaxed, at 0 K", "program": "dft", "known_error": "In our tests of r²SCAN on three strongly magnetic metals, the net moment's fall with pressure was within 12% of the measured one in two of them, but three times too small in YFe₂, and in 29 crystals whose d ln m/d ln V was 1 or more, another meta-GGA found no magnetic order in half, and typically differed by a factor of two in the rest."}, "notes": ["The values leave out spin–orbit coupling.", "The remaining notes are on the crystal's structure and ground state.", "r²SCAN puts the magnetic metals Cr, Fe and Co too low in energy beside many of their compounds, so one that has been made can seem unstable, most of all where that element is among its competing phases.", "r²SCAN can give a metal moments that are too large, or that the real one lacks, and can choose the wrong order."], "values": {"log_moment_slope_with_log_volume": 2.16, "hydrostatic_bulk_modulus_GPa": 279}, "structure": {"cell": {"a": 4.37, "b": 5.495, "c": 9.427}, "sites": [["Nb", "2a", 0, 0, 0], ["Nb", "2b", 0.5, 0, 0.3296], ["Co", "4d", 0, 0.2449, 0.7488], ["Ir", "2a", 0, 0, 0.5014], ["Ir", "2b", 0.5, 0, 0.8283], ["Ir", "4e", 0.5, 0.2461, 0.5875]], "relaxed_in": "r²SCAN", "starting_structure": "a calculated one from the Open Quantum Materials Database"}, "ground_state": {"method": "r²SCAN", "program": "dft", "energy_above_hull_meV_per_atom": 10, "magnetic_order": "antiferromagnetic"}, "notes_on_the_results": {"notes": ["With 2% less and more volume (steps of 0.02 in ln V), and the shape and atoms relaxed, in the same magnetic order, the pressure changes by +5.84 and −5.32 GPa, which is a bulk modulus of 279 GPa. Each 1% of volume changes a by 0.33%, b by 0.34% and c by 0.33%.", "The integral of the spin density's size, which is 0.48 μB per atom, changes by −4.46% when squeezed and by +4.19% when stretched, so d ln m/d ln V is 2.16."]}, "run_times": {"this_property": ["r²SCAN relaxation in a fixed cell, 7 runs (16 atoms, 392 k-points, spin-polarised): from 59 s (1 step) to 3.2 min (4 steps) on 16 vCPUs (Intel Xeon), summing to 15 min."]}}